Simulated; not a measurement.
{"formula": "Sr2NpO5(OH)", "space_group": "P1", "property": "electric field gradients and quadrupole couplings", "method": {"name": "r²SCAN", "program": "dft", "known_error": "In our tests on 74 crystals, 83 quadrupole couplings of various elements lay typically 10% from the measured ones, and within 25% four times in five, though small ones can be far off."}, "notes": ["The gradients are for atoms at rest. Vzz is the tensor's principal value of largest size. A coupling is the size of eQVzz/h, for the isotope's tabulated quadrupole moment Q (Stone, IAEA, INDC(NDS)-0833, 2021). A site's number counts its element's sites in the structure's order. The gradients are calculated with harder PAW data than usual, which can change the gradients at elements other than Np by about a tenth.", "Spin–orbit coupling is left out, which can move the gradients at and beside Np. In our tests it moved some heavy elements' by next to nothing, and Bi's in Bi₂Se₃ by over half.", "Our tests had no ²H. Where water or a CH₃, NH₃ or NH₄ group turns, a measured coupling is an average, and can be far smaller.", "The remaining notes are on the crystal's structure and ground state.", "Where empty 5f levels set the gap, that in r²SCAN can be far narrower than a hybrid functional's, and we haven't tested it against measurement.", "With spin–orbit coupling a gap in r²SCAN is usually too narrow, so it needn't be nearer the real one than the gap without."], "caution": "Some of these results are doubtful; see the notes after them.", "structure": {"cell": {"a": 4.736, "b": 6.139, "c": 6.278, "alpha": 106.01, "beta": 106.05, "gamma": 112}, "sites": [["Sr", "1a", 0, 0, 0], ["Sr", "1a", 0.1212, 0.4147, 0.6512], ["Np", "1a", 0.5611, 0.6912, 0.3125], ["O", "1a", 0.015, 0.9482, 0.3873], ["O", "1a", 0.1232, 0.4652, 0.2736], ["O", "1a", 0.4119, 0.8122, 0.0564], ["O", "1a", 0.4512, 0.3837, 0.0179], ["O", "1a", 0.6436, 0.0335, 0.633], ["O", "1a", 0.7257, 0.6002, 0.5895], ["H", "1a", 0.4255, 0.0278, 0.5912]], "relaxed_in": "r²SCAN", "starting_structure": "a calculated one from the Alexandria database"}, "values": {"sites": {"Sr1": {"Vzz_1e21_V_per_m2": -2.32, "asymmetry": 0.52, "isotope": "87Sr", "quadrupole_coupling_size_MHz": 17.1, "highest_NQR_line_MHz": 2.79}, "Sr2": {"Vzz_1e21_V_per_m2": -4.68, "asymmetry": 0.64, "isotope": "87Sr", "quadrupole_coupling_size_MHz": 34.5, "highest_NQR_line_MHz": 5.55}, "Np": {"Vzz_1e21_V_per_m2": 58.5, "asymmetry": 0.92, "Vzz_axis": "at 43° to its shortest bond (to O)"}, "O1": {"Vzz_1e21_V_per_m2": 3.49, "asymmetry": 0.66, "isotope": "17O", "quadrupole_coupling_size_MHz": 2.16, "highest_NQR_line_MHz": 0.605}, "O2": {"Vzz_1e21_V_per_m2": 3.72, "asymmetry": 0.63, "isotope": "17O", "quadrupole_coupling_size_MHz": 2.3, "highest_NQR_line_MHz": 0.648}, "O3": {"Vzz_1e21_V_per_m2": 3.23, "asymmetry": 0.76, "isotope": "17O", "quadrupole_coupling_size_MHz": 2.0, "highest_NQR_line_MHz": 0.551}, "O4": {"Vzz_1e21_V_per_m2": -2.23, "asymmetry": 0.79, "isotope": "17O", "quadrupole_coupling_size_MHz": 1.38, "highest_NQR_line_MHz": 0.378}, "O5": {"Vzz_1e21_V_per_m2": 9.45, "asymmetry": 0.48, "isotope": "17O", "quadrupole_coupling_size_MHz": 5.85, "highest_NQR_line_MHz": 1.68}, "O6": {"Vzz_1e21_V_per_m2": 3.06, "asymmetry": 0.95, "isotope": "17O", "quadrupole_coupling_size_MHz": 1.89, "highest_NQR_line_MHz": 0.505}, "H": {"Vzz_1e21_V_per_m2": 3.58, "asymmetry": 0.03, "isotope": "2H", "quadrupole_coupling_size_MHz": 0.247, "highest_NQR_line_MHz": 0.187}}}, "ground_state": {"method": "r²SCAN", "program": "dft", "energy_above_hull_meV_per_atom": 76, "magnetic_order": "none"}, "notes_on_the_results": {"notes": ["Where the asymmetry is near 1, Vzz's sign and axis say little."]}, "run_times": {"this_property": ["r²SCAN single point with electric field gradients (10 atoms, 252 k-points, 800 eV cutoff): 15 s on 16 vCPUs (AMD EPYC)."]}}